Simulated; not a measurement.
{"formula": "CaF2", "space_group": "P6_3/mmc", "property": "vacancy", "of": {"defect": "Ca vacancy", "charge": 0}, "method": {"name": "r²SCAN supercell, relaxed in a fixed cell", "program": "dft", "known_error": "In 25 pure metals the vacancy's energy was 0.3 eV from the measured one on average and up to 1.1 eV off, and five vacancies other than O's in compounds with a gap were 0.2 to 1.1 eV too low; no alloy or metallic compound was checked, and of magnetic compounds only two oxides, whose O vacancies were 0.3 and 0.9 eV too high."}, "notes": ["Only the neutral defect was calculated, though in a crystal with a gap a charged one may cost less.", "The remaining notes are on the crystal's structure and ground state.", "The gap of a halide in r²SCAN is typically 25 to 35% too narrow, by our tests."], "structure": {"cell": {"a": 3.861, "c": 5.579}, "sites": [["Ca", "2c", "1/3", "2/3", 0.25], ["F", "2a", 0, 0, 0], ["F", "2d", "1/3", "2/3", 0.75]], "relaxed_in": "r²SCAN", "starting_structure": "a calculated one from the Materials Cloud three-dimensional crystals database, as copied in the data set Massive Atomic Diversity"}, "values": {"formation_energy_with_its_atom_put_in_its_element_eV": null, "element_as": null, "change_of_net_moment_muB": null}, "ground_state": {"method": "r²SCAN", "program": "dft", "energy_above_hull_meV_per_atom": 191, "magnetic_order": "none"}, "notes_on_the_results": {"notes": ["Its energy isn't settled. Of the 33 atoms over 5.3 Å away, it moves 13 by more than the 0.5 Å that is allowed. The largest such move is F's 1.13 Å, so the supercell may be too small for it, or the crystal unstable. The crystal itself has a lower form, into which the defect lets it relax. With the atom put back, the supercell of 84 atoms relaxes to 85 meV per atom under the crystal, or 7.14 eV in all. There F has moved furthest, by 0.94 Å, and to within 0.1 Å the space group is P1. The electrons or holes that it frees crowd the bands of so small a supercell, which can make its energy far too high. In a supercell of 84 atoms that repeats every 10.2 Å, the calculation gave 11.66 eV for the vacancy, against fcc Ca (space group Fm-3m). That is after 1.94 eV was taken off, by an estimate, for electrons or holes that crowd the bands. The vacancy is set against the supercell relaxed without it, which lies 7.14 eV under the undistorted crystal. A lone vacancy's energy in this crystal may be very different, so nothing here counts as a value. A learned potential (PET-OMat) finds the crystal itself ready to distort, as DFT does, so DFT started from the undistorted crystal. There was no general search for other minima, and one may be lower. Four further starting structures for DFT had a new bond between two of the vacancy's anions. One of those gave the lowest form, though those anions moved apart again. Its lead over the other forms may include the crystal's own gain.", "The remaining notes are on the crystal's structure and ground state.", "The crystal lies 191 meV per atom above another structure of this formula, a measured one (COD 2300449) in space group Fm-3m."]}, "run_times": {"this_property": ["The learned potential PET-OMat, relaxations of a supercell with a vacancy (83 atoms, 1 defect position): 79 s on 16 vCPUs (AMD EPYC).", "r²SCAN relaxation in a fixed cell, 3 runs (6 k-points): from 2.0 min (84 atoms, 7 steps) to 3.9 min (83 atoms, spin-polarised, 10 steps) on 4 vCPUs, summing to 9.2 min.", "r²SCAN relaxation in a fixed cell, 3 runs (83 atoms, 6 k-points): from 6 s (9 steps) to 12 s (spin-polarised, 22 steps) on one H100 GPU, summing to 28 s.", "r²SCAN relaxation in a fixed cell, 3 runs (83 atoms, 6 k-points): from 77 s (13 steps) to 2.4 min (30 steps) on 16 vCPUs (AMD EPYC), summing to 5.7 min.", "r²SCAN single point, 6 runs: from 4 s (6 atoms, 84 k-points) to 3.7 min (83 atoms, 6 k-points, spin-polarised) on 4 vCPUs, summing to 8.0 min.", "r²SCAN single point, 4 runs (83 atoms): from 4 s (16 k-points) to 5 s (6 k-points, spin-polarised) on one H100 GPU, summing to 19 s.", "r²SCAN single point, 5 runs: from 28 s (83 atoms, 6 k-points, spin-polarised) to 83 s (83 atoms, 16 k-points) on 16 vCPUs, summing to 4.2 min.", "Together these used 4.1 vCPU-hours and 46 s of an H100.", "Its runs, timed or not, include those on the perfect crystal, but not any shared ones behind its element's energy."]}}